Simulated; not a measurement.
{"formula": "CoO", "space_group": "Fm-3m", "property": "the electronic and static permittivities, Born charges and optical vibrations at Γ", "method": {"name": "the dielectric response, starting from the crystal as relaxed in r²SCAN", "program": "our DFT code", "run_in": "PBEsol+U", "as_run": ["Perturbation theory here doesn't take r²SCAN with spin, so the crystal was relaxed again in PBEsol+U, with a U of 3.32 eV on Co. Its cell is then 0.4% larger, and its gap on the k-mesh is 2.19 eV."], "in_general": "Perturbation theory gives the electronic permittivity and Born charges, without dispersion corrections. Where it can't take the ground state's functional, the crystal is relaxed in another. Harmonic vibrations give the ions' part. Against measurements, r²SCAN's electronic permittivity was typically 5% off (HSE06's 2%), at worst 31% high or 66% low, and the top frequency 3%. Across 120 crystals, r²SCAN's static permittivity was typically 4% off below 20, and 21% above. Our DFT code gives the electrons' response and force constants. A repeat uses VASP. Our own scripts take slopes where VASP gives only forces or Berry phases, impose symmetry and sum rules, find the modes, and apply Gonze and Lee's formulas.", "caveats": ["In our tests on other crystals, without a U, PBEsol's electronic permittivity was typically 10% above measurement, and more at narrow gaps."]}, "notes": ["Our DFT code calculated the response to a field and the vibrations at Γ by perturbation theory in PBEsol+U, for the relaxed crystal, in its magnetic order and averaged over that order's domains."], "values": {"electronic_permittivity": 6.57, "static_permittivity": 15.5, "refractive_index": 2.563, "birefringence": 0, "lowest_optical_vibration_at_Γ_in_cm⁻¹": 345, "highest_vibration_at_Γ_without_the_longitudinal_shift_in_cm⁻¹": 345, "highest_vibration_at_Γ_with_the_longitudinal_shift_in_cm⁻¹": 530}, "structure": {"cell": {"a": 4.23}, "sites": [["Co", "4a", 0, 0, 0], ["O", "4b", 0.5, 0.5, 0.5]], "relaxed_in": "r²SCAN", "starting_structure": "a measured one from the Crystallography Open Database"}, "notes_on_the_results": {"notes": ["Perturbation theory here doesn't take r²SCAN with spin, so the crystal was relaxed again in PBEsol+U, with a U of 3.32 eV on Co. Its cell is then 0.4% larger, and its gap on the k-mesh is 2.19 eV. In our tests on other crystals, without a U, PBEsol's electronic permittivity was typically 10% above measurement, and more at narrow gaps.", "Electronic permittivity ε∞, with the ions held: 6.57. Well below the gap and above the vibrations, the mean gives a refractive index of 2.563.", "Born charges in e, as means over directions: Co +2.27, O −2.27.", "Static permittivity, with the ions free and the cell held: 15.5. The ions' part comes from the vibration at 345 cm⁻¹, whose kinetic energy is 79% O and 21% Co.", "Optical vibrations at Γ, without the longitudinal shift, in cm⁻¹: 345* (×3). Those marked * are infrared-active. With the field that a long polar wave brings, the highest frequency in any direction is 530 cm⁻¹."]}, "run_times": {"this_calculation": ["Our DFT code, PBEsol+U single point, 6 runs (4 atoms, spin-polarised): from 2 s (256 k-points) to 14 s (1,323 k-points) on 4 vCPUs (Intel Xeon), summing to 42 s.", "Our DFT code, PBEsol+U search for the lowest filling of the orbitals, 2 runs (4 atoms, 64 k-points, spin-polarised, light settings): 1 to 16 s each on 4 vCPUs (Intel Xeon).", "Our DFT code, PBEsol+U relaxation (4 atoms, 256 k-points, spin-polarised, 4 steps): 11 s on 4 vCPUs (Intel Xeon).", "Our DFT code, PBEsol+U single point with band energies, 3 runs (4 atoms, 1,323 k-points, spin-polarised): from 14 s (bands at 7 k-points) to 16 s (bands at 17 k-points) on 4 vCPUs (Intel Xeon), summing to 46 s.", "Our DFT code, PBEsol+U DFPT Γ-point phonons, permittivity and Born charges with their ground state (4 atoms, 392 k-points, 392-point k-mesh for the field's response in a reduced basis, spin-polarised): 5.6 min on 4 vCPUs (Intel Xeon).", "Together these used 30 vCPU-minutes."]}}